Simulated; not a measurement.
{"material": "amorphous Ti₅₀Ta₂₆Zr₂₄ oxide", "nominal_atomic_percent": {"O": 68.05, "Ta": 8.31, "Ti": 15.97, "Zr": 7.67}, "how_its_cells_were_made": "The learned potential PET-MAD-S 1.6 cooled 6 melts of about 100 atoms (starting temperature 3600 to 4200 K) at 78 to 93 K/ps, with its pressure corrected to DFT's, to 45% of their starting temperature, and then to 300 K in a few ps. VASP, in r²SCAN+rVV10 without spin, then relaxed each glass's atoms and volume at 0 K. Springs kept the hot anions from pairing. So fast a quench leaves more disorder than a real glass has, and the composition may really crystallise or unmix.", "cell": "Number 5 of 6. One cell's values scatter about the glass's.", "atoms_in_the_cell": {"O": 71, "Ta": 10, "Ti": 16, "Zr": 7}, "structure": {"method": "A learned potential's quench, last relaxed in r²SCAN+rVV10 by our DFT code.", "cubic_cell_side_angstrom": 10.807, "positions_angstrom": {"O": [[6.41, 1.41, 5.42], [3.36, 7.11, 0.31], [4.38, 7.48, 2.76], [1.54, 9.11, 9.55], [3.08, 5.34, 6.53], [6.41, 7.61, 0.54], [6.67, 4.94, 10.38], [8.42, 0.0, 6.52], [4.89, 9.05, 5.01], [5.49, 2.29, 1.16], [5.24, 6.36, 5.42], [1.19, 4.32, 9.82], [2.28, 0.02, 0.49], [7.7, 6.42, 8.42], [6.77, 7.41, 3.28], [0.95, 10.77, 6.34], [3.74, 4.32, 9.34], [3.88, 1.99, 8.43], [5.52, 3.15, 3.71], [7.21, 4.97, 4.36], [8.7, 5.58, 1.64], [9.72, 7.51, 10.47], [4.14, 9.76, 1.52], [2.32, 10.05, 3.65], [8.64, 4.39, 7.01], [10.57, 9.97, 0.7], [6.19, 0.48, 10.24], [9.4, 8.2, 2.32], [3.56, 5.27, 3.53], [10.59, 6.32, 8.31], [7.45, 9.76, 4.12], [6.78, 2.41, 8.35], [9.92, 0.05, 9.08], [7.47, 1.5, 3.06], [4.76, 0.34, 3.38], [10.25, 8.76, 7.8], [1.73, 0.9, 8.62], [0.93, 4.32, 3.6], [0.65, 6.27, 1.6], [8.7, 1.25, 0.2], [3.86, 2.82, 6.02], [8.02, 6.92, 5.85], [5.57, 10.61, 7.56], [7.74, 8.98, 9.27], [10.26, 9.08, 4.84], [6.85, 10.08, 1.46], [9.29, 3.84, 9.58], [1.78, 8.42, 1.54], [5.44, 8.02, 7.5], [0.06, 4.72, 6.01], [1.04, 1.22, 2.57], [9.84, 6.21, 4.08], [1.35, 2.23, 5.22], [2.88, 4.97, 1.2], [3.04, 2.51, 0.47], [1.91, 3.3, 7.68], [7.86, 3.2, 1.36], [4.6, 9.16, 9.77], [9.71, 1.2, 4.47], [2.62, 8.84, 6.92], [2.36, 6.67, 8.82], [1.85, 7.23, 3.87], [3.26, 2.18, 3.22], [1.01, 7.18, 6.14], [5.88, 4.97, 2.11], [9.16, 3.63, 3.96], [5.71, 4.89, 7.53], [0.46, 1.96, 10.47], [10.27, 2.16, 7.38], [3.59, 0.39, 5.98], [10.45, 3.37, 1.81]], "Ta": [[2.26, 1.5, 6.79], [1.16, 7.77, 7.95], [6.4, 6.62, 6.9], [3.02, 9.03, 0.03], [7.05, 1.28, 1.17], [6.39, 9.27, 10.46], [0.19, 2.39, 3.74], [2.7, 6.67, 2.19], [10.07, 0.34, 7.27], [2.89, 0.43, 2.39]], "Ti": [[0.55, 0.08, 10.2], [10.65, 8.2, 1.11], [2.62, 5.42, 10.15], [9.66, 2.78, 0.27], [3.9, 4.07, 7.4], [8.92, 5.03, 5.28], [7.93, 0.57, 4.8], [7.03, 5.92, 0.97], [4.41, 9.46, 6.63], [5.47, 6.08, 3.7], [4.79, 1.74, 4.71], [5.53, 1.18, 8.64], [2.27, 2.57, 9.7], [10.29, 5.19, 2.49], [9.11, 7.63, 8.82], [7.33, 3.51, 3.12]], "Zr": [[5.56, 9.21, 3.07], [4.13, 3.54, 2.03], [1.73, 5.52, 5.06], [8.7, 8.05, 4.16], [1.36, 9.0, 5.07], [10.72, 4.18, 7.95], [7.43, 4.22, 8.69]]}}, "density": {"method": "The volume that VASP's r²SCAN+rVV10 gave after the learned potential's quench.", "known_error": "It was 4% from the measured density (root mean square) in 45 oxide glasses and dense films.", "g_per_cm3": 5.72}, "thermal_conductivity": {"method": "Calculated by the harmonic theory of Allen and Feldman, in r²SCAN+rVV10 without spin, by our plane-wave PAW DFT code. That relaxed the cell's atoms again at its volume, to 0.003 eV/Å, and found its force constants by perturbation theory, at 500 eV and Γ. They were interpolated to 4×4×4 wavevectors, with the long-ranged forces of the Born charges. A mode's diffusivity sums its couplings to the others by the heat flux, and we gave that sum's delta function a Gaussian's standard deviation of 1.1 meV, which is four spacings of the lower half of the modes. The modes have Bose–Einstein statistics, and the structure is frozen at every temperature. Anharmonicity, the long free paths of sound waves, any electrons' heat and a film's interfaces are left out.", "known_error": "It usually reads low, and it failed its check on films. For about 55 bulk oxide glasses at room temperature, it gave a median 0.8 of the measured value, and 0.65 to 1.1 for eight in ten. About a quarter of those were measured as diffusivities, which we multiplied by our own heat capacities. For 19 oxide and nitride films the median was 0.8 too, but that range was 0.5 to 1.6, and it predicted the changes between one laboratory's films no better than assuming none. In–Zn and In–Ga–Zn oxides read 0.45 to 0.75, and no oxide of Hf or Zr could be checked. Other temperatures are nearly unchecked, and the cold values can be much lower still, as Si₃N₄'s was at 100 K.", "at_300_k_w_per_m_k": 0.932, "along_x_y_and_z_at_300_k_w_per_m_k": [0.875, 1.0, 0.92], "by_temperature_w_per_m_k": {"100 K": 0.424, "150 K": 0.613, "200 K": 0.753, "250 K": 0.856, "300 K": 0.932, "400 K": 1.03, "500 K": 1.09, "600 K": 1.13}}, "dielectric_response": {"method": "Perturbation theory in r²SCAN+rVV10 by our DFT code, on a shifted 2×2×2 mesh, with the ions' part from the harmonic modes at Γ. One soft mode can dominate that part in a cell.", "known_error": "These weren't themselves checked against measurements. In 356 oxide cells both constants were a median 2% above those of a method in VASP, whose static constant erred by about 25% against measured oxides. That one was 1.6 to 1.8 times too high for five of nine films with much La or Zr, and only 0.4 to 0.6 of the four highest measured constants, those of Nb₂O₅, SrTa₂O₆, LaLuO₃ and a bismuth borate.", "electronic_dielectric_constant": 5.01, "static_dielectric_constant": 23.9, "mean_born_charges_e": {"O": -2.58, "Ta": 6.16, "Ti": 5.09, "Zr": 5.77}}, "run_times": ["r²SCAN+rVV10 relaxation, perturbation theory with a field and Allen–Feldman sums in our DFT code (104 atoms): 658 s on 16 vCPUs (AMD EPYC)."]}